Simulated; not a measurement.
{"formula": "CsBi2", "space_group": "Fd-3m", "property": "relaxed structure and ground state", "method": {"name": "r²SCAN", "program": "VASP 6.6.1", "in_general": "The crystal is relaxed with density functional theory in VASP, a plane-wave PAW code, using r²SCAN, a meta-GGA functional, with spin. DFT starts from a learned potential's guess (PET-MAD or PET-OMat) where that lies near the starting structure, and from the starting structure too where the guess goes far. A few collinear magnetic orders are tried wherever a moment survives, and the relaxation keeps the starting symmetry unless such an order lowers it. All this is at 0 K, for perfectly ordered crystals, without zero-point energy, spin–orbit coupling, a Hubbard U or long-range dispersion forces. VASP gives the energies, forces and stresses, and our own optimiser moves the atoms and the cell, with the stress corrected for the finite cutoff."}, "values": {"volume_Å3_per_atom": 38.86, "density_g_per_cm3": 7.85, "formation_energy_eV_per_atom": -0.375, "cohesive_energy_eV_per_atom": 2.12, "band_gap_eV": 0.0, "magnetic_order": "none"}, "structure": {"origin_choice": 2, "cell": {"a": 9.77}, "sites": [["Cs", "8a", 0.125, 0.125, 0.125], ["Bi", "16d", 0.5, 0.5, 0.5]], "relaxed_in": "r²SCAN", "starting_structure": "a calculated one from the Materials Project", "before_relaxation": {"space_group": "Fd-3m", "origin_choice": 2, "cell": {"a": 9.759}, "sites": [["Cs", "8a", 0.125, 0.125, 0.125], ["Bi", "16d", 0.5, 0.5, 0.5]]}}, "notes_on_the_results": {"notes": ["Relaxed CsBi₂: space group Fd-3m, 6 atoms in the primitive cell, 38.86 Å³ per atom, 7.85 g/cm³", "Neighbours: Cs has 12 Bi at 4.05 Å and 4 Cs at 4.23 Å. Bi has 6 Bi at 3.45 Å and 6 Cs at 4.05 Å.", "Formation energy: −0.375 eV per atom, from bcc Cs (space group Im-3m) and rhombohedral Bi (space group R-3m).", "The final k-mesh (8×8×8) was chosen by PBEsol single points in another DFT code, our DFT code, as the coarsest of those tried that came within 3 meV per atom and 0.03 GPa of a run with 24,389 points. A metal's energy can swing from one mesh to the next, so the next finer ones needn't come as near.", "Magnetism: no moments survive from a start with parallel spins.", "Band gap (r²SCAN): none, so it is a metal. The density of states at the Fermi level, averaged over about 0.1 eV, is 0.44 per eV per atom. It comes from the bands on a denser k-mesh, of about 3,000 points, which leaves it uncertain by about 5%."]}, "run_times": {"this_calculation": ["The learned potential PET-OMat, finite-difference Hessian to precondition DFT's relaxation, 2 runs (6 atoms): 7 to 10 s each on 4 vCPUs.", "Our DFT code, PBEsol single point, 5 runs (6 atoms): from 5 s (6×6×6 k-mesh) to 1.9 min (29×29×29 k-mesh) on 4 vCPUs (Intel Xeon), summing to 2.8 min."]}}